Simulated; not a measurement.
{"formula": "Cs2Cu2PdBr6", "space_group": "C2/m", "property": "orbital make-up of the electronic states", "method": {"name": "r²SCAN+rVV10, with Löwdin's projections of the states", "program": "our DFT code", "known_error": "In our tests on 61 crystals, our DFT code and VASP agreed within 0.05 eV on a centre and 1 point on a share nine times in ten, but another choice of orbitals often changes a share by 10 to 60% of itself, and typically moves a centre by 0.1 eV, or by 0.3 for an early metal's d and 0.7 for a metal's p."}, "notes": ["Our DFT code projects the states on free atoms' orbitals, made orthogonal by Löwdin's method, and our own script averages over energy, so counts and shares are approximate.", "A shell's centre is the mean energy of the middle 80% of its filled states, over all its element's atoms, and its marks are the means around their 10% and 90% points. Its count includes its share of the bonds, so a formally empty shell has one too.", "Energies are from the valence-band top, and states are counted down to −12 eV, or −17 for Cs 5p and Br 4p. A shell may have gaps between its marks, so its centre is a mean and needn't be a level. Weight in a distant band can pull a mark far out, and the centre too.", "The shares of the highest filled and the lowest empty state are means over any states that are degenerate with them. Those within 0.3 eV can differ, since a flatter band nearby can outweigh that state.", "The rest of the states lies in shells that aren't named, such as most elements' outer s, or in no orbital, as between the atoms. Most metals' empty p shells aren't projected on, so their neighbours' counts and shares take in part of that weight.", "The empty d shell of Cs isn't projected on, so the other atoms' shares take in part of that weight.", "These states are calculated without spin–orbit coupling, which would split Br 4p and Cs 5p.", "The remaining notes are on the crystal's structure and ground state.", "r²SCAN binds monovalent Cu in halides too weakly against divalent Cu and the metal, by 0.3 to 0.5 eV for each Cu atom in our tests against measurement. So it makes the real CuCl, CuBr and CuI unstable, and halides with less Cu too stable.", "r²SCAN+rVV10 puts Cu's and Ag's filled d levels too high, so such a compound's gap is typically 1 to 2 eV too narrow, and can close."], "structure": {"cell": {"a": 14.547, "b": 7.297, "c": 6.234, "beta": 97.07}, "sites": [["Cs", "4i", 0.1967, 0, 0.7305], ["Cu", "4i", 0.4818, 0, 0.2721], ["Pd", "2a", 0, 0, 0], ["Br", "4i", 0.3214, 0, 0.2629], ["Br", "8j", 0.0747, 0.236, 0.2465]], "relaxed_in": "r²SCAN+rVV10", "starting_structure": "a calculated one from the Alexandria database"}, "values": {"filled_shells": {"Cs 5p": {"electrons_per_atom": 6.0, "centre_eV": -7.88, "lower_mark_eV": -8.0, "upper_mark_eV": -7.6}, "Cu 3d": {"electrons_per_atom": 9.8, "centre_eV": -1.01, "lower_mark_eV": -2.9, "upper_mark_eV": -0.2}, "Pd 4d": {"electrons_per_atom": 9.0, "centre_eV": -2.46, "lower_mark_eV": -5.0, "upper_mark_eV": -1.2}, "Br 4p": {"electrons_per_atom": 5.5, "centre_eV": -2.99, "lower_mark_eV": -4.9, "upper_mark_eV": -0.9}}, "shares_within_0.3_eV_of_the_valence_band_top_percent": {"Cu 3d": 63, "Br 4p": 31, "Pd 4d": 3, "the rest": 2}, "shares_within_0.3_eV_of_the_conduction_band_bottom_percent": {"Br 4p": 48, "Pd 4d": 36, "Cu 3d": 9, "the rest": 7}, "shares_of_the_highest_filled_state_percent": {"Cu 3d": 63, "Br 4p": 35, "the rest": 2}, "shares_of_the_lowest_empty_state_percent": {"Br 4p": 47, "Pd 4d": 36, "Cu 3d": 8, "the rest": 8}}, "ground_state": {"method": "r²SCAN+rVV10", "program": "our DFT code", "energy_above_hull_meV_per_atom": 17, "magnetic_order": "none"}, "notes_on_the_results": {"notes": ["The highest energy at which Cs 5p holds most of the states is −7.74 eV, and the next band begins 1.85 eV above that."]}, "run_times": {"this_property": ["Our DFT code, r²SCAN+rVV10 single point with density of states (11 atoms, 5×5×5 k-mesh, 9×9×9 k-mesh for the density of states): 49 s on 16 vCPUs (Intel Xeon)."]}}